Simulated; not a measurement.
{"formula": "Ba5Ga2Ge7", "space_group": "C2/m", "property": "relaxed structure and formation energy", "method": {"name": "r²SCAN", "program": "dft", "known_error": "On alloys and other crystals with few anions or none in our tests, it missed measured formation enthalpies by 0.05 eV per atom and volumes by 1.5% on average. Its competing phases and elements may have used any of our builds. Put on one zero, their energies agreed within 0.13 meV per atom in nine of ten, but about one magnetic run in fifty ended in another state."}, "notes": ["A learned potential took the relaxation's first steps, and DFT finished it. No distortion of lower symmetry was looked for, except any that an order of spins or orbitals brings, so the crystal may be unstable against one.", "The hull is built from a list of measured and predicted phases of these elements, in the same method. Most of those were relaxed by a learned potential and then loosely by DFT, which in a few left the potential's cell as it was.", "The states at the Fermi level are averaged over about 0.1 eV.", "A label such as Ba1 counts that element's sites, in the structure's order.", "The formation energy is relative to bcc Ba, α-Ga and diamond Ge.", "Our list of phases has no other structure of this formula, so none was compared."], "values": {"formation_energy_eV_per_atom": -0.651, "energy_above_hull_meV_per_atom": 1, "cohesive_energy_eV_per_atom": 3.72, "band_gap_eV": 0.0, "states_at_fermi_level_per_eV_per_atom": 0.31, "unenhanced_sommerfeld_coefficient_mJ_per_K2_per_mol_of_atoms": 0.72, "density_g_per_cm3": 5.48, "volume_Å3_per_atom": 28.89, "magnetic_order": "none", "dimensions_of_bonding": 3, "is_polar": false, "nearest_neighbours_Å": {"Ga–Ge": 2.46, "Ge–Ge": 2.58, "Ba–Ge": 3.37, "Ba–Ga": 3.4}, "neighbours": {"Ba1": "10 Ge at 3.37 to 3.58 Å", "Ba2": "8 Ge at 3.52 to 3.77 Å, 4 Ga (2 at 3.55 and 2 at 3.65 Å) and 6 Ba (2 at 4.32, 2 at 4.35 and 2 at 4.42 Å)", "Ba3": "8 Ge at 3.39 to 3.86 Å, 1 Ga at 3.40 Å and 2 Ba at 4.10 Å", "Ba4": "3 Ga (1 at 3.44, 1 at 3.69 and 1 at 3.81 Å), 8 Ge at 3.45 to 3.83 Å and 5 Ba (1 at 4.10, 3 at 4.35 and 1 at 4.42 Å)", "Ga1": "3 Ge (1 at 2.46 and 2 at 2.47 Å) and 6 Ba (2 at 3.55, 2 at 3.65 and 2 at 3.81 Å)", "Ga2": "4 Ge (1 at 2.48, 2 at 2.56 and 1 at 2.69 Å) and 5 Ba (1 at 3.40, 2 at 3.44 and 2 at 3.69 Å) [1 more Ge at 3.38 Å]", "Ge1": "1 Ga at 2.47 Å, 1 Ge at 2.64 Å (Ga–Ge–Ge 108°) and 7 Ba at 3.45 to 3.77 Å", "Ge2": "3 Ge (1 at 2.62 and 2 at 2.64 Å), 1 Ga at 2.69 Å and 5 Ba (2 at 3.46, 1 at 3.49 and 2 at 3.55 Å)", "Ge3 and Ge6": "1 Ga at 2.47 to 2.56 Å, 2 Ge at 2.58 to 2.64 Å and 6 Ba at 3.37 to 3.86 Å [more Ge from 3.84 Å]", "Ge4": "3 Ge (2 at 2.58 and 1 at 2.62 Å), 1 Ga at 3.38 Å and 6 Ba at 3.46 to 3.68 Å", "Ge5": "2 Ga at 2.46 and 2.48 Å, 1 Ge at 2.62 Å and 6 Ba (2 at 3.47, 2 at 3.52 and 2 at 3.83 Å)"}, "shortest_distances_of_other_pairs_Å": {"Ga–Ga": 3.93}, "lowest_mixture_of_other_formulas": [{"formula": "BaGaGe", "space_group": "P6_3/mmc", "share_of_atoms": 0.429, "formation_energy_eV_per_atom": -0.647, "structure_is_from": "the Materials Project"}, {"formula": "BaGe2", "space_group": "Pnma", "share_of_atoms": 0.321, "formation_energy_eV_per_atom": -0.631, "structure_is_from": "the Materials Project"}, {"formula": "Ba3Ge4", "space_group": "P4_2/mnm", "share_of_atoms": 0.25, "formation_energy_eV_per_atom": -0.687, "structure_is_from": "the Materials Project"}], "energy_above_that_mixture_meV_per_atom": 1}, "structure": {"cell": {"a": 8.645, "b": 10.333, "c": 18.609, "beta": 103.31}, "sites": [["Ba", "4g", 0, 0.2102, 0], ["Ba", "4h", 0, 0.2508, 0.5], ["Ba", "4i", 0.26, 0, 0.855], ["Ba", "8j", 0.1549, 0.2249, 0.2899], ["Ga", "4i", 0.2732, 0, 0.57], ["Ga", "4i", 0.437, 0, 0.2336], ["Ge", "4i", 0.0834, 0, 0.651], ["Ge", "4i", 0.1431, 0, 0.1447], ["Ge", "4i", 0.2074, 0, 0.4335], ["Ge", "4i", 0.3184, 0, 0.0471], ["Ge", "4i", 0.4438, 0, 0.3674], ["Ge", "8j", 0.1484, 0.3144, 0.858]], "relaxed_in": "r²SCAN", "before_relaxation": {"source": "a guess, made by putting other elements into another crystal's structure, and relaxing or resizing it with learned potentials", "space_group": "C2/m", "cell": {"a": 8.649, "b": 10.368, "c": 18.522, "beta": 103.26}, "sites": [["Ba", "4g", 0, 0.2088, 0], ["Ba", "4h", 0, 0.2489, 0.5], ["Ba", "4i", 0.2626, 0, 0.8555], ["Ba", "8j", 0.1519, 0.2243, 0.2907], ["Ga", "4i", 0.2749, 0, 0.5683], ["Ga", "4i", 0.4355, 0, 0.2356], ["Ge", "4i", 0.0897, 0, 0.6514], ["Ge", "4i", 0.1461, 0, 0.1446], ["Ge", "4i", 0.2037, 0, 0.4326], ["Ge", "4i", 0.3212, 0, 0.0463], ["Ge", "4i", 0.4415, 0, 0.37], ["Ge", "8j", 0.1495, 0.3169, 0.858]]}}, "notes_on_the_results": {"notes": ["The Ba₃Ge₄ in the mixture lies 2 meV per atom below a measured form, which is in space group Cmmm (COD 1537183).", "The relaxed crystal is itself among the listed phases, one built by analogy with a form of Ba₅Al₂Ge₇.", "No moments survive from a start with parallel spins."]}, "run_times": {"relaxation_and_ground_state": ["The learned potential PET-MAD, first guess at the structure, which DFT may not use (28 atoms): 17 s on 4 vCPUs (Intel Xeon).", "r²SCAN single point, 4 runs (28 atoms): from 8 s (48 k-points, light settings) to 50 s (48 k-points, spin-polarised, light settings) on 16 vCPUs, summing to 97 s.", "r²SCAN relaxation (28 atoms, 50 k-points, 6 steps): 33 s on 16 vCPUs (Intel Xeon).", "r²SCAN single point with band energies (28 atoms, 60 k-points, bands at 106 k-points): 2.5 min on 16 vCPUs (AMD EPYC).", "Together these used 76 vCPU-minutes."]}}